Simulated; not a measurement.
{"material": "amorphous Ge₁₆Se₇₀S₁₄", "family": "infrared chalcogenide glasses", "design": {"base": "Se", "second": "Ge", "second_percent": 16, "third": "S", "third_percent": 14, "fourth": null, "fourth_percent": 0}, "nominal_atomic_percent": {"Ge": 16.0, "S": 14.0, "Se": 70.0}, "method": "A learned potential (a NEP) cooled 6 melts of about 100 atoms (starting temperature 1200 K) at 0.7 K/ps, under 0.3 GPa, and another, PET-MAD, annealed them. r²SCAN+rVV10 then relaxed each glass's atoms and volume at 0 K. The melts were cooled under a load, which was chosen to bring six trial glasses near their measured densities. So fast a quench leaves more disorder than a real glass has, and the composition may really crystallise or unmix. VASP then calculated the cells in r²SCAN+rVV10 at one k-point, without spin. A cell counts as relaxed if no force is over 0.15 eV/Å. A learned potential proposes how the ions follow a strain or a field, and directions in which it slides are pinned. That can leave one cell's modulus a fifth too high. The moduli are Voigt's averages, an upper bound. Neighbours are counted within 0.4 Å of the sum of their covalent radii but not across four-membered rings, and their means are over the atoms. The mean bond length averages each kind of bond's median. The formation energy is from the elements' crystals and molecules, whose runs had their own cutoff and k-meshes, with no correction. The electrons' responses are plain r²SCAN's. The spectrum is of independent electrons on a finer mesh, with the empty bands raised by HSE06's shift. Tauc's line is fitted where α is 100,000 to 400,000 per cm. The index is at 1550 nm, from that spectrum alone. The index leaves out the defects' absorption, below the Tauc gap or under 0.25 eV in r²SCAN. A nearly gapless cell's index can be a fifth from the others'.", "check_against_measurements": {"summary": "Against measurements on chalcogenide films and glasses, this method's mean error, and its root-mean-square error in a change, were: density 3% low and 4% (32 cases, and 1 with no value); Young's modulus 14% low and 20% (32 cases); index 7% high and 11% (18 cases); dielectric constant κ 4% high and 24% (8 cases, and 2 with no value); Tauc gap 22% low and 29% (27 cases). Over amorphous materials of all sorts, they were 1% high and 2% for 50 bond lengths, and 1% high and 13% for 53 coordination numbers. Between like materials the Tauc gap did no better than predicting no change. There were too few cases to judge dielectric constant κ. No formation energy or thermal conductivity was compared.", "properties": {"density": {"bar": "met", "least_change_taken_as_resolved": "10%"}, "Young's modulus": {"bar": "missed, with an error in a change of 20%, against a bar of 13% and 44% for predicting no change", "least_change_taken_as_resolved": "22%"}, "refractive index": {"bar": "missed, with an error in a change of 11%, against a bar of 3.5% and 22% for predicting no change", "least_change_taken_as_resolved": "13%"}, "mean bond length": {"bar": "missed, with an error in a change of 2.7% among films, against a bar of 2% and 22% for predicting no change", "least_change_taken_as_resolved": "4%"}, "mean coordination number": {"bar": "missed, with an error in a change of 13% (15% among films), against a bar of 10% and 69% for predicting no change", "least_change_taken_as_resolved": "17%"}}, "failed": {"Tauc gap, between like materials": "an error in a change of 29%, against a bar of 9% and 24% for predicting no change"}}, "remarks": ["Tauc's line is fitted to the cells' mean r²SCAN spectrum of independent electrons, raised by that much, where α is 100,000 to 400,000 cm⁻¹."], "density_g_per_cm3": {"mean": 3.908, "standard_error": 0.037, "cells": 6}, "youngs_modulus_gpa": {"mean": 12.647, "standard_error": 0.568, "cells": 6}, "refractive_index": {"mean": 2.405, "standard_error": 0.018, "cells": 4}, "static_dielectric_constant": {"mean": 7.243, "standard_error": 0.134, "cells": 4}, "tauc_gap_ev": {"mean": 1.858, "standard_error": 0.026, "cells": 4}, "mean_coordination": {"mean": 2.327, "standard_error": 0.007, "cells": 6}, "mean_bond_length_angstrom": {"mean": 2.338, "standard_error": 0.001, "cells": 6}, "formation_energy_ev_per_atom": {"mean": -0.063, "standard_error": 0.004, "cells": 6}, "reuss_lower_bound_on_youngs_modulus_gpa": 10.407, "neighbours": {"Ge": {"S": {"number": 0.948, "median_distance_angstrom": 2.243}, "Se": {"number": 3.052, "median_distance_angstrom": 2.383}}, "S": {"Ge": {"number": 1.083, "median_distance_angstrom": 2.243}, "S": {"number": 0.167, "median_distance_angstrom": 2.026}, "Se": {"number": 0.75, "median_distance_angstrom": 2.217}}, "Se": {"Ge": {"number": 0.698, "median_distance_angstrom": 2.383}, "S": {"number": 0.15, "median_distance_angstrom": 2.217}, "Se": {"number": 1.162, "median_distance_angstrom": 2.359}}}, "spectrum": {"note": "Near and below the gap it includes the defect states that so fast a quench leaves.", "photon_energy_ev": [0.9, 1.4, 1.9, 2.4, 2.9, 3.4, 3.9, 4.4, 4.9], "epsilon_2": [0.0, 0.0, 0.064, 1.497, 3.511, 5.556, 6.153, 5.873, 5.463]}, "notes_on_the_results": {"remarks": ["HSE06's highest filled and lowest empty levels at Γ, which may be a defect's, lie 2.17, 1.93, 2.00, 1.91 eV apart in the cells. It puts the six levels on each side of the gap 0.66 eV further apart, on average, than r²SCAN does.", "The cells' own indices are 2.391, 2.432, 2.437, 2.359, and those cells' mean density is 3.878 g/cm³."]}, "run_times": ["melt and quench on a learned NEP in LAMMPS, and an anneal on PET-MAD-S 1.6, 6 runs (100 atoms): 1,188 to 1,367 s each on 4 vCPUs (AMD EPYC).", "r²SCAN+rVV10 relaxation in VASP, 6 runs (100 atoms): 527 to 1,697 s each on 16 vCPUs (AMD EPYC).", "r²SCAN response to a field in VASP, 4 runs (100 atoms): 1,831 to 4,478 s each on 16 vCPUs (AMD EPYC, Intel Xeon).", "r²SCAN+rVV10 force constants in VASP, 4 runs (100 atoms): 788 to 1,212 s each on 16 vCPUs (AMD EPYC).", "r²SCAN+rVV10 elastic constants in VASP, 6 runs (100 atoms): 842 to 1,435 s each on 16 vCPUs (AMD EPYC, Intel Xeon).", "HSE06 levels in VASP, 4 runs (100 atoms): 220 to 247 s each on 16 vCPUs (AMD EPYC).", "r²SCAN optical spectrum in VASP, 4 runs (100 atoms): 584 to 1,473 s each on 16 vCPUs (AMD EPYC)."]}